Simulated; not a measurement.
{"series": "Core levels after a step on hydroxylated anatase TiO₂(001), with 4.7 terminal OH per nm²: Ti(NEtMe)₄ loses one NEtMe after another, the first as it arrives from the gas", "what_changes": "the number of ligands already lost", "about": "These values are gathered from the members' own records, and the series may have further members that aren't given here. A pair of members is compared in the methods that have both. The methods disagree on it if two put it in opposite orders, each by more than any stated margin, and it's otherwise too close to tell if one is within that margin. Signs are counted likewise. A percentage is null where the mean size is within the margin. Agreement between methods doesn't show that they're right.", "quantities": [{"quantity": "Ti 2p3/2 binding energy from the clean face's vacuum level, in eV", "methods_and_checks": ["Plane-wave PAW DFT in VASP 6.6.1, as the difference of total energies with and without a core hole, corrected on a surface for the hole's periodic images. Each functional takes the same structure, which r²SCAN+rVV10 in our DFT code relaxed, mostly from a learned potential's proposal. Each element's binding energies are tied to one measured line, so the functionals' agreement on their size shows little, and it's their changes between members that test them. The runs have a frozen core, and on our test molecules r²SCAN's 2p shifts of Al, Si, P and S were on average 6 to 7% larger than all-electron PySCF's, by up to 0.6 eV, and some metals' were off by as large a share or more. A small shift whose initial- and final-state parts nearly cancel can be off by a larger one. A member with unlike atoms of an element gives the sort that its note names. Unless the quantity names an element, that atom can be of another element from one member to the next, as the one that binds comes first. Outside metals each face has its own zero, its vacuum level, so a change of binding energy between faces includes that of their potentials, and spectra wouldn't show it as it stands. Members can differ in their site and coverage, and their own records have the known errors."], "members": [{"member": "0", "note": "2p3/2 of Ti in C9H24N3Ti, bonded to 3 N, and to O of the surface; its sort is unchecked against measurements", "r²SCAN": 460.89, "HSE06": 460.86, "PBEsol": 460.6}, {"member": "1", "note": "2p3/2 of Ti in C6H16N2Ti, bonded to 2 N, and to 2 O of the surface; its sort is unchecked against measurements", "r²SCAN": 461.82, "HSE06": 461.83, "PBEsol": 461.52}], "agreement": {"margin": 0.1, "all methods": {"on_each_member's_sign": {"agree": 2, "disagree": 0}, "on_each_pair's_order": {"agree": 1, "disagree": 0}}, "HSE06 against r²SCAN": {"on_each_member's_sign": {"agree": 2, "disagree": 0}, "on_each_pair's_order": {"agree": 1, "disagree": 0}, "mean_difference": -0.01, "mean_absolute_difference_as_percent_of_the_mean_size": 0.0, "mean_absolute_difference_in_changes_between_members_as_percent_of_their_mean_size": 4.3}, "PBEsol against r²SCAN": {"on_each_member's_sign": {"agree": 2, "disagree": 0}, "on_each_pair's_order": {"agree": 1, "disagree": 0}, "mean_difference": -0.295, "mean_absolute_difference_as_percent_of_the_mean_size": 0.1, "mean_absolute_difference_in_changes_between_members_as_percent_of_their_mean_size": 1.1}}}, {"quantity": "N 1s binding energy from the clean face's vacuum level, in eV", "methods_and_checks": ["Plane-wave PAW DFT in VASP 6.6.1, as the difference of total energies with and without a core hole, corrected on a surface for the hole's periodic images. Each functional takes the same structure, which r²SCAN+rVV10 in our DFT code relaxed, mostly from a learned potential's proposal. Each element's binding energies are tied to one measured line, so the functionals' agreement on their size shows little, and it's their changes between members that test them. The runs have a frozen core, and on our test molecules r²SCAN's 2p shifts of Al, Si, P and S were on average 6 to 7% larger than all-electron PySCF's, by up to 0.6 eV, and some metals' were off by as large a share or more. A small shift whose initial- and final-state parts nearly cancel can be off by a larger one. A member with unlike atoms of an element gives the sort that its note names. Unless the quantity names an element, that atom can be of another element from one member to the next, as the one that binds comes first. Outside metals each face has its own zero, its vacuum level, so a change of binding energy between faces includes that of their potentials, and spectra wouldn't show it as it stands. Members can differ in their site and coverage, and their own records have the known errors."], "members": [{"member": "0", "note": "1s of N in C9H24N3Ti, bonded to 2 C and Ti; its sort is unchecked against measurements", "r²SCAN": 402.85, "HSE06": 402.87, "PBEsol": 403.0}, {"member": "1", "note": "1s of N in C6H16N2Ti, bonded to 2 C and Ti; its sort is unchecked against measurements", "r²SCAN": 403.09, "HSE06": 403.16, "PBEsol": 403.24}], "agreement": {"margin": 0.1, "all methods": {"on_each_member's_sign": {"agree": 2, "disagree": 0}, "on_each_pair's_order": {"agree": 1, "disagree": 0}}, "HSE06 against r²SCAN": {"on_each_member's_sign": {"agree": 2, "disagree": 0}, "on_each_pair's_order": {"agree": 1, "disagree": 0}, "mean_difference": 0.045, "mean_absolute_difference_as_percent_of_the_mean_size": 0.0, "mean_absolute_difference_in_changes_between_members_as_percent_of_their_mean_size": 20.8}, "PBEsol against r²SCAN": {"on_each_member's_sign": {"agree": 2, "disagree": 0}, "on_each_pair's_order": {"agree": 1, "disagree": 0}, "mean_difference": 0.15, "mean_absolute_difference_as_percent_of_the_mean_size": 0.0, "mean_absolute_difference_in_changes_between_members_as_percent_of_their_mean_size": 0.0}}}, {"quantity": "C 1s binding energy from the clean face's vacuum level, in eV", "methods_and_checks": ["Plane-wave PAW DFT in VASP 6.6.1, as the difference of total energies with and without a core hole, corrected on a surface for the hole's periodic images. Each functional takes the same structure, which r²SCAN+rVV10 in our DFT code relaxed, mostly from a learned potential's proposal. Each element's binding energies are tied to one measured line, so the functionals' agreement on their size shows little, and it's their changes between members that test them. The runs have a frozen core, and on our test molecules r²SCAN's 2p shifts of Al, Si, P and S were on average 6 to 7% larger than all-electron PySCF's, by up to 0.6 eV, and some metals' were off by as large a share or more. A small shift whose initial- and final-state parts nearly cancel can be off by a larger one. A member with unlike atoms of an element gives the sort that its note names. Unless the quantity names an element, that atom can be of another element from one member to the next, as the one that binds comes first. Outside metals each face has its own zero, its vacuum level, so a change of binding energy between faces includes that of their potentials, and spectra wouldn't show it as it stands. Members can differ in their site and coverage, and their own records have the known errors."], "members": [{"member": "0", "note": "1s of C in C9H24N3Ti, bonded to 2 H, N and C; its sort is unchecked against measurements", "r²SCAN": 290.63, "HSE06": 290.66, "PBEsol": 290.63}, {"member": "1", "note": "1s of C in C6H16N2Ti, bonded to 2 H, N and C; its sort is unchecked against measurements", "r²SCAN": 290.98, "HSE06": 291.03, "PBEsol": 290.99}], "agreement": {"margin": 0.1, "all methods": {"on_each_member's_sign": {"agree": 2, "disagree": 0}, "on_each_pair's_order": {"agree": 1, "disagree": 0}}, "HSE06 against r²SCAN": {"on_each_member's_sign": {"agree": 2, "disagree": 0}, "on_each_pair's_order": {"agree": 1, "disagree": 0}, "mean_difference": 0.04, "mean_absolute_difference_as_percent_of_the_mean_size": 0.0, "mean_absolute_difference_in_changes_between_members_as_percent_of_their_mean_size": 5.7}, "PBEsol against r²SCAN": {"on_each_member's_sign": {"agree": 2, "disagree": 0}, "on_each_pair's_order": {"agree": 1, "disagree": 0}, "mean_difference": 0.005, "mean_absolute_difference_as_percent_of_the_mean_size": 0.0, "mean_absolute_difference_in_changes_between_members_as_percent_of_their_mean_size": 2.9}}}, {"quantity": "shift from the substrate's own line, of a surface atom that the species has changed, in eV", "methods_and_checks": ["Plane-wave PAW DFT in VASP 6.6.1, as the difference of total energies with and without a core hole, corrected on a surface for the hole's periodic images. Each functional takes the same structure, which r²SCAN+rVV10 in our DFT code relaxed, mostly from a learned potential's proposal. Each element's binding energies are tied to one measured line, so the functionals' agreement on their size shows little, and it's their changes between members that test them. The runs have a frozen core, and on our test molecules r²SCAN's 2p shifts of Al, Si, P and S were on average 6 to 7% larger than all-electron PySCF's, by up to 0.6 eV, and some metals' were off by as large a share or more. A small shift whose initial- and final-state parts nearly cancel can be off by a larger one. A member with unlike atoms of an element gives the sort that its note names. Unless the quantity names an element, that atom can be of another element from one member to the next, as the one that binds comes first. Outside metals each face has its own zero, its vacuum level, so a change of binding energy between faces includes that of their potentials, and spectra wouldn't show it as it stands. Members can differ in their site and coverage, and their own records have the known errors."], "members": [{"member": "0", "note": "1s of surface O bonded to Ti, and to Ti of the species; its sort is unchecked against measurements", "r²SCAN": -0.08, "HSE06": -0.13, "PBEsol": -0.04}, {"member": "1", "note": "1s of surface O bonded to Ti, and to Ti of the species; its sort is unchecked against measurements", "r²SCAN": 0.12, "HSE06": 0.05, "PBEsol": 0.15}], "agreement": {"margin": 0.1, "all methods": {"on_each_member's_sign": {"agree": 0, "disagree": 0, "too_close_to_tell": 2}, "on_each_pair's_order": {"agree": 1, "disagree": 0}}, "HSE06 against r²SCAN": {"on_each_member's_sign": {"agree": 0, "disagree": 0, "too_close_to_tell": 2}, "on_each_pair's_order": {"agree": 1, "disagree": 0}, "mean_difference": -0.06, "mean_absolute_difference_as_percent_of_the_mean_size": null, "mean_absolute_difference_in_changes_between_members_as_percent_of_their_mean_size": 10.0}, "PBEsol against r²SCAN": {"on_each_member's_sign": {"agree": 1, "disagree": 0, "too_close_to_tell": 1}, "on_each_pair's_order": {"agree": 1, "disagree": 0}, "mean_difference": 0.035, "mean_absolute_difference_as_percent_of_the_mean_size": null, "mean_absolute_difference_in_changes_between_members_as_percent_of_their_mean_size": 5.0}}}]}